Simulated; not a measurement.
{"formula": "Hf2TaAlB8", "space_group": "P6/mmm", "property": "orbital make-up of the electronic states", "method": {"name": "r²SCAN, with Löwdin's projections of the states", "program": "our DFT code", "known_error": "In our tests on 61 crystals, our DFT code and VASP agreed within 0.05 eV on a centre and 1 point on a share nine times in ten, but another choice of orbitals often changes a share by 10 to 60% of itself, and typically moves a centre by 0.1 eV, or by 0.3 for an early metal's d and 0.7 for a metal's p."}, "notes": ["Our DFT code projects the states on free atoms' orbitals, made orthogonal by Löwdin's method, and our own script averages over energy, so counts and shares are approximate.", "A shell's centre is the mean energy of the middle 80% of its filled states, over all its element's atoms, and its marks are the means around their 10% and 90% points. Its count includes its share of the bonds, so a formally empty shell has one too.", "Energies are from the Fermi level, and states are counted down to −17 eV. A shell may have gaps between its marks, so its centre is a mean and needn't be a level. Weight in a distant band can pull a mark far out, and the centre too.", "Densities of states are of both spins, and are converged to about 5%, except beside narrow peaks and in dips. Those at the Fermi level are averaged over about 0.1 eV, so beside a steep edge they take in its tail.", "The rest of the states lies in shells that aren't named, such as most elements' outer s, or in no orbital, as between the atoms. Most metals' empty p shells aren't projected on, so their neighbours' counts and shares take in part of that weight.", "These states are calculated without spin–orbit coupling, which would split Hf 5d and Ta 5d."], "values": {"filled_shells": {"Hf 5d": {"electrons_per_atom": 3.0, "centre_eV": -4.41, "lower_mark_eV": -10.3, "upper_mark_eV": -1.1}, "Ta 5d": {"electrons_per_atom": 3.9, "centre_eV": -5.07, "lower_mark_eV": -10.5, "upper_mark_eV": -1.5}, "Al 3p": {"electrons_per_atom": 1.4, "centre_eV": -8.43, "lower_mark_eV": -13.6, "upper_mark_eV": -3.1}, "B 2p": {"electrons_per_atom": 2.6, "centre_eV": -5.9, "lower_mark_eV": -10.8, "upper_mark_eV": -2.5}}, "states_at_the_fermi_level_per_eV_per_atom": 0.17, "mean_states_per_eV_per_atom_in_ranges_from_the_fermi_level": {"−1.5 to 0 eV": 0.13, "−0.3 to 0 eV": 0.14, "0 to 0.3 eV": 0.18, "0 to 1.5 eV": 0.24}, "shares_at_the_fermi_level_percent": {"Hf 5d": 39, "B 2p": 29, "Ta 5d": 23, "Al 3p": 1, "the rest": 8}, "states_at_the_fermi_level_per_eV_per_atom_of_its_element": {"Hf 5d": 0.39, "Ta 5d": 0.46, "Al 3p": 0.02, "B 2p": 0.074}}, "structure": {"cell": {"a": 3.084, "c": 13.627}, "sites": [["Hf", "2e", 0, 0, 0.2473], ["Ta", "1a", 0, 0, 0], ["Al", "1b", 0, 0, 0.5], ["B", "4h", "1/3", "2/3", 0.1216], ["B", "4h", "1/3", "2/3", 0.382]], "relaxed_in": "r²SCAN", "starting_structure": "a calculated one, made by putting other elements into a structure from the Materials Project or the Crystallography Open Database and relaxing it with the learned potential PET-OMat"}, "ground_state": {"method": "r²SCAN", "program": "our DFT code", "energy_above_hull_meV_per_atom": 58, "magnetic_order": "none"}, "notes_on_the_results": {"notes": ["Within 1.5 eV of the Fermi level the density of states, per eV and atom and averaged over about 0.1 eV, is highest (0.35) at +1.40 eV. Within 1.5 eV of the Fermi level it is lowest (0.085) at −0.60 eV."]}, "run_times": {"this_property": ["Our DFT code, r²SCAN single point with density of states (12 atoms, 507 k-points, 2,880-point k-mesh for the density of states): 10 s on 16 vCPUs (AMD EPYC)."]}}